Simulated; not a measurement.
{"formula": "Na2S", "space_group": "Fm-3m", "property": "point defect", "of": {"defect": "F on S's site"}, "method": {"name": "r²SCAN supercell at one k-point, searched from several starting structures in PBEsol, corrected for its size, and set against HSE06's band edges", "program": "VASP 6.6.1, with our DFT code for the band edges and the permittivity, and pydefect 0.10.1 for the correction"}, "notes": ["Charges from +1 to −1 were calculated, in a supercell of 48 atoms whose images lie 11.3 Å apart. There, at one mean-value k-point, away from Γ, VASP relaxed twelve defect structures with PBEsol, and then, with r²SCAN, the best at each charge that the defect held. A relaxation stops, often at its first step in the second functional, once it is predicted to gain under 4 meV more in the first or 8 meV in the second, and that gain is counted. One that runs out of steps may have up to 50 meV left. The size correction (after Kumagai and Oba) uses a static permittivity of 6.2.", "The remaining notes are on the crystal's structure and ground state.", "The gap in r²SCAN is typically 20 to 30% too narrow, by our tests."], "caution": "Some of these results are doubtful; see the notes after them.", "values": {"host_band_gap_eV": 3.53, "stable_charges": [1, 0], "transition_levels": [{"charges": "+1/0", "above_valence_band_eV": 2.93, "below_conduction_band_eV": 0.6}], "formation_energy_with_fermi_level_at_valence_band_top_eV": {"+1": -1.56, "0": 1.37, "-1": 5.02}, "formation_energy_with_fermi_level_in_mid_gap_eV": 0.2, "growth_for_these_energies": {"favours_the_defect": "most", "chemical_potentials_from_elements_at_0_K_eV": {"F": -5.9, "S": -3.82}, "in_equilibrium_with": ["elemental Na", "solid NaF from the Materials Project"]}, "unpaired_electrons": {"+1": 0, "0": 1}, "capture_of_a_carrier": {"charge_before": 0, "captures": "hole", "zero_phonon_line_eV": 2.93, "relaxation_energy_eV": 0.76, "mean_phonon_energy_meV": 26, "huang_rhys_factor": 28.9, "classical_barrier_to_nonradiative_capture_eV": 1.54, "emission_peak_if_radiative_eV": 2.17, "emission_width_at_300_K_eV": 0.49}}, "structure": {"cell": {"a": 6.509}, "sites": [["Na", "8c", 0.25, 0.25, 0.25], ["S", "4a", 0, 0, 0]], "relaxed_in": "r²SCAN", "starting_structure": "a measured one from the Crystallography Open Database"}, "ground_state": {"method": "r²SCAN", "program": "our DFT code", "energy_above_hull_meV_per_atom": 0, "magnetic_order": "none"}, "notes_on_the_results": {"notes": ["Aligned by the mean electrostatic potential, HSE06's valence-band top lies 0.42 eV below r²SCAN's, and its conduction-band bottom level with r²SCAN's, whose gap is 3.11 eV with the supercell's settings. Unless it is said below, a deep level stays put while those edges move, so its depth changes by that edge's shift.", "No negative state was found to be stable in the gap (though the crossing (0/−1) lies only 0.13 eV inside the conduction band).", "At a charge of +1, it has 4 Na at 2.32 Å, where S had 8 Na at 2.82 Å (of which 4 Na are now 3.75 to 3.78 Å away), and lies 0.9 Å off the site. At a charge of 0, with one unpaired electron, it has 4 Na at 2.23 Å, where S had 8 Na at 2.82 Å (of which 4 Na are now 3.93 Å away), and lies 1.4 Å off the site.", "At a charge of −1 it or the atoms near it can rearrange, but the best such structure that was found misses being stable by 0.13 eV where it comes nearest: it has 4 Na at 2.21 Å, where S had 8 Na at 2.82 Å (of which 4 Na are now 4.39 Å away), and lies 2.1 Å off the site.", "At a charge of 0 the defect can capture a hole from the valence-band top, which frees 2.93 eV. The atoms then move, by 3.0 amu^½ Å in mass-weighted distance, and give 0.76 eV to phonons, so the emission peaks at 2.17 eV. Of that relaxation, 0.28 eV is the correction for the cell's size, mostly for the ions' polarisation beyond it. The motion and its forces are only those within the cell. By the forces that set off that motion, the phonons' mean energy is 26 meV, and so the Huang–Rhys factor is 29. That makes the band 0.33 eV wide at half its height in the cold, and 0.49 eV at 300 K. The two states' parabolas cross 1.5 eV up, which is the classical barrier to capture without light. Any error in HSE06's gap passes into these energies. Stiff modes rule the phonons' mean energy, so the Huang–Rhys factor is a lower bound. The hole is taken from its band's edge, though by this method it first traps itself in this crystal, by 0.32 eV, which would lower the zero-phonon line by as much. In our tests in GaN, this method's emission peaks were 0.15 to 0.9 eV too low.", "F₂ is taken as no richer than at 1000 K and 1 bar, and all else is at 0 K. With the Fermi level less than 1.56 eV above the valence-band top its energy is below zero, so it would form until it had pushed the Fermi level back.", "Only the nearest neighbours are listed, so longer bonds may be left out. HSE06 often makes so wide a gap too narrow, by a few tenths of an eV or, in the widest, by over 2 eV, so levels may lie further from one edge or both than is given, and one just inside the true gap may be missed. The edges' error also passes into the formation energies of charged states, and of those with a shallow or localised carrier.", "The remaining notes are on the crystal's structure and ground state.", "Learned potentials relaxed some other structures of this formula and put them higher, and DFT didn't calculate them, so one may still be lower."], "on_the_method": {"known_error": "Twenty donors' levels were 0.15 eV from measured ones on average, but the seven deeper than 0.1 eV were 0.4 off and the worst 1.4; formation energies were 0.5 eV off for Schottky and Frenkel pairs, nearly all in halides, and a like calculation of neutral oxygen vacancies was 0.8 eV off."}}, "run_times": {"this_property": ["Our DFT code, r²SCAN single point (3 atoms, 5×5×5 k-mesh): 5 s on 4 vCPUs (AMD EPYC).", "Our DFT code, HSE06 single point with band energies (3 atoms, 4×4×4 k-mesh, bands at 1 k-point): 8 s on 16 vCPUs (AMD EPYC).", "Our DFT code, r²SCAN single point with band energies (3 atoms, 7×7×7 k-mesh, bands at 4 k-points): 5 s on 4 vCPUs (AMD EPYC).", "Our DFT code, r²SCAN DFPT Γ-point phonons, permittivity and Born charges with their ground state (3 atoms, 5×5×5 k-mesh, further k-points of its own for the field's response): 16 s on 4 vCPUs (Intel Xeon).", "pydefect, finite-size charge corrections, 13 runs: 2 to 4 s each on 4 vCPUs, summing to 39 s.", "Its runs, timed or not, include those on the perfect crystal, and any on an element, but not those behind its hull of competing phases."]}}